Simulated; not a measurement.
{"subject": "Segregation of Ta to the coincidence interface of Rh(111) with bcc Ta(110)", "series": ["Guests at the coincidence interface of Rh(111) with bcc Ta(110), in which the guest changes", "Ta at the interfaces of Rh (fcc), in which the other material or the faces that meet changes"], "method": "Plane-wave PAW r²SCAN, at a cutoff of 450 eV, with no spin–orbit coupling, zero-point energy or entropy. The periodic cell has 124 sites and one guest for every 0.75 nm² of the interface, 8.1 Å from its images. Its size is fixed, and its second interface, whose atoms are held, is 15.5 Å away across the Rh. The learned potential PET-MAD proposed forms at the interface from 27 starts. r²SCAN relaxed 7 of those forms, mostly the likeliest to be lowest. The perfect crystal, in a cell of 108 sites, was searched likewise. The starts had the guest both on sites and in holes, and an atom that it replaces goes to the perfect crystal. A guest beside a vacancy wasn't tried, and a large one may lie lower there. Nor was it tried on the sites of the Ta or inside that, where it may lie lower. Relaxations ran to 0.015 eV/Å, looser than the program's default, on 5 k-points with a Gaussian smearing of 0.25 eV. Each energy is a single point on 32 k-points, at a smearing of 0.15 eV, with a search for lower electronic states, extrapolated to no smearing. In those the program solves a few k-points and interpolates to the rest, which isn't its default, and the search's trials take a coarser mesh. The other cells' meshes are about as dense. The other methods are such single points on r²SCAN's lowest structures, scaled to their own volume of Rh: PBEsol (360 eV, lengths × 0.9943) and RPBE (360 eV, lengths × 1.0142). Neighbours are an element's atoms up to 1.25 times as far as its nearest. A segregation energy is a form's energy less that of the guest's lowest form in the perfect crystal, so a negative one means that the interface binds it. Whether the guest would dissolve or precipitate isn't tested.", "known_errors": "In our tests on 6 cases at interfaces, twice the area moved the lowest segregation energy by 0.04 eV on average (8% of the mean size, and at most 0.11 eV), and the change in the work of separation by 0.07 eV on average (8% of the mean size, and at most 0.18 eV). Harder searches on other potentials found a form over 0.05 eV lower, in the bulk or at the interface, in none of 20 random cases, and on the faces in 4 of 20. None of those tests had a compound wire or SiO2. ", "lab_check": "Too few measurements could be compared to pass or fail our segregation energies at interfaces. Against the only one, a loosely measured enthalpy at Al's interface with Al₂O₃, r²SCAN bound the guest too weakly, by 57% of the measured size.", "clean_interface": {"method": "r²SCAN", "surface_cells_of_wire_and_partner": [6, 5], "angle_between_their_shortest_lattice_vectors_deg": 19.5, "wire_strain_percent": 0, "partner_principal_strains_percent": [-0.4, -2.4], "wire_thickness_A": 15.5, "partner_thickness_A": 9.3, "wire_atoms_in_a_full_layer": 12, "wire_atoms_added_at_the_interface": 0, "wires_outer_layers": [{"atoms": 12, "spacing_from_the_partners_first_layer_A": 2.26}], "pairs_across_the_interface": {"Rh-Ta": {"shortest_A": 2.46, "within_3.74_A": {"pairs_per_nm2": 56.0, "mean_A": 2.99}}}, "work_of_separation_J_m2": 5.4, "work_of_parting_one_layer_within_the_wire_J_m2": 3.47, "found_by": "learned potentials' searches over translations and the number of the wire's atoms, with the lowest forms relaxed in r²SCAN. The orientation and termination were chosen, and the interface was kept sharp."}, "in_the_perfect_crystal": [{"form": "in place of Rh", "r²SCAN": {"site_without_the_guest": {"neighbours": "12 Rh at a mean 2.69 Å", "Voronoi_volume_A3": 13.7}, "guest_to_neighbours_A": {"Rh": [2.69, 2.69, 2.69, 2.69, 2.69, 2.69, 2.69, 2.69, 2.69, 2.69, 2.69, 2.69]}, "guest_Voronoi_volume_A3": 13.7, "largest_move_of_the_host_A": 0.03, "guest_Bader_charge_e": 1.62}}], "at_the_interface": [{"form": "in place of Rh, 3.4 Å from the plane", "such_places_per_nm2": 2.67, "r²SCAN": {"site_without_the_guest": {"neighbours": "12 Rh at a mean 2.70 Å", "Voronoi_volume_A3": 13.9}, "guest_to_neighbours_A": {"Rh": [2.64, 2.66, 2.67, 2.67, 2.67, 2.7, 2.7, 2.71, 2.72, 2.74, 2.78, 2.78]}, "guest_Voronoi_volume_A3": 14.0, "largest_move_of_the_host_A": 0.04, "guest_Bader_charge_e": 1.61, "segregation_energy_eV": 0.07}}, {"form": "in place of Rh, 3.4 Å from the plane", "such_places_per_nm2": 2.67, "r²SCAN": {"site_without_the_guest": {"neighbours": "12 Rh at a mean 2.69 Å", "Voronoi_volume_A3": 13.8}, "guest_to_neighbours_A": {"Rh": [2.63, 2.66, 2.67, 2.67, 2.67, 2.67, 2.68, 2.7, 2.71, 2.73, 2.75, 2.82]}, "guest_Voronoi_volume_A3": 13.8, "largest_move_of_the_host_A": 0.05, "guest_Bader_charge_e": 1.61, "segregation_energy_eV": 0.09}}, {"form": "in place of Rh, 3.4 Å from the plane", "such_places_per_nm2": 2.67, "r²SCAN": {"site_without_the_guest": {"neighbours": "12 Rh at a mean 2.70 Å", "Voronoi_volume_A3": 13.9}, "guest_to_neighbours_A": {"Rh": [2.64, 2.66, 2.67, 2.67, 2.68, 2.69, 2.7, 2.7, 2.72, 2.74, 2.75, 2.77]}, "guest_Voronoi_volume_A3": 13.9, "largest_move_of_the_host_A": 0.06, "guest_Bader_charge_e": 1.61, "segregation_energy_eV": 0.12}}, {"form": "in place of Rh, 3.4 Å from the plane", "such_places_per_nm2": 2.67, "r²SCAN": {"site_without_the_guest": {"neighbours": "12 Rh at a mean 2.70 Å", "Voronoi_volume_A3": 14.0}, "guest_to_neighbours_A": {"Rh": [2.63, 2.65, 2.67, 2.68, 2.71, 2.71, 2.71, 2.71, 2.73, 2.73, 2.74, 2.81]}, "guest_Voronoi_volume_A3": 14.0, "largest_move_of_the_host_A": 0.04, "guest_Bader_charge_e": 1.6, "segregation_energy_eV": 0.13}}, {"form": "in place of Rh, 3.4 Å from the plane (the tightest site)", "such_places_per_nm2": 2.67, "r²SCAN": {"site_without_the_guest": {"neighbours": "12 Rh at a mean 2.69 Å", "Voronoi_volume_A3": 13.8}, "guest_to_neighbours_A": {"Rh": [2.65, 2.66, 2.66, 2.67, 2.68, 2.69, 2.69, 2.7, 2.71, 2.72, 2.72, 2.82]}, "guest_Voronoi_volume_A3": 13.9, "largest_move_of_the_host_A": 0.05, "guest_Bader_charge_e": 1.61, "segregation_energy_eV": 0.15}}, {"form": "in place of Rh, 3.4 Å from the plane", "such_places_per_nm2": 2.67, "r²SCAN": {"site_without_the_guest": {"neighbours": "12 Rh at a mean 2.69 Å", "Voronoi_volume_A3": 13.8}, "guest_to_neighbours_A": {"Rh": [2.66, 2.66, 2.67, 2.67, 2.68, 2.68, 2.69, 2.7, 2.7, 2.73, 2.74, 2.74]}, "guest_Voronoi_volume_A3": 13.8, "largest_move_of_the_host_A": 0.05, "guest_Bader_charge_e": 1.61, "segregation_energy_eV": 0.17}}, {"form": "in place of Rh, 1.1 Å from the plane (the roomiest site)", "such_places_per_nm2": 2.67, "r²SCAN": {"site_without_the_guest": {"neighbours": "1 Ta at a mean 2.47 Å and 9 Rh at a mean 2.72 Å", "Voronoi_volume_A3": 14.6}, "guest_to_neighbours_A": {"Rh": [2.56, 2.62, 2.63, 2.64, 2.67, 2.68, 2.7, 2.73, 2.78], "Ta": [2.75, 3.29, 3.31]}, "guest_Voronoi_volume_A3": 14.7, "largest_move_of_the_host_A": 0.09, "guest_Bader_charge_e": 1.35, "segregation_energy_eV": 1.28}}], "lowest_form": {"segregation_energy_eV": {"r²SCAN": 0.07, "PBEsol": 0.02, "RPBE": 0.05}, "agreement": "In r²SCAN the guest prefers the bulk. In PBEsol and RPBE the value is within 0.05 eV of zero. They span 0.05 eV, or 71% of the largest."}, "structure": {"about": "The lowest form at the interface, relaxed in r²SCAN, in Å, from the guest outwards. The interface is normal to z.", "cell": [[-4.031, 6.982, 0.0], [-6.718, -6.982, 0.0], [-1.686, 0.512, 24.852]], "atoms": "Ta 0.00 0.00 0.00; Rh -1.29 2.31 -0.03; Rh 1.39 2.27 -0.04; Rh -1.31 0.74 -2.20; Rh -2.67 -0.04 0.00; Rh 1.36 -2.31 -0.02; Rh -1.30 -2.36 -0.04; Rh 1.37 0.74 -2.21; Rh 2.71 -0.03 0.00; Rh 0.03 -1.57 -2.22; Rh 1.27 -0.77 2.30; Rh -1.38 -0.85 2.25; Rh 0.02 1.60 2.27; Rh -2.58 1.51 2.24; Rh 0.03 3.07 -2.21; Rh -2.65 -1.57 -2.22; Rh 0.06 -3.18 2.15; Rh 2.72 -1.58 -2.21; Rh 2.78 1.50 2.25; Ta -0.70 0.27 4.48; Rh 1.41 3.81 2.14; Rh -2.67 -3.05 2.18; Rh 0.05 4.62 -0.04; Rh -4.00 -2.31 -0.03; Rh -4.00 0.75 -2.22; Rh 4.05 2.30 -0.03; Rh 0.03 1.52 -4.40; Rh 4.01 -0.84 2.24; Rh -1.31 -0.80 -4.41; Rh 2.73 3.08 -2.22; Rh 4.05 0.75 -2.22; Rh -1.30 -3.91 -2.22; Rh 1.38 -0.80 -4.41; Rh 1.37 -3.90 -2.22; Rh -1.31 3.94 2.19; Rh 0.05 -4.70 -0.05; Rh -4.10 -0.76 2.30; Ta 1.66 1.69 4.49; Ta -0.21 -2.46 4.48; Ta 2.30 -1.16 4.53; Rh -5.37 0.00 -0.02; Rh -2.67 1.53 -4.43; Rh 2.73 1.53 -4.43; Rh 0.03 -3.14 -4.43; Ta -1.27 3.00 4.49; Ta -3.08 -1.16 4.52; Rh -1.33 -5.41 2.24; Rh -4.00 -0.80 -4.41; Rh 1.38 5.41 -2.21; Rh 1.38 3.85 -4.40; Rh -2.65 -3.12 -4.41; Rh 4.06 -0.80 -4.41; Rh 2.72 -3.13 -4.40; Ta -3.73 1.69 4.47; Ta 1.13 4.52 4.48; Ta 4.67 0.28 4.47; Ta -2.61 -3.98 4.48; Rh 0.04 -0.03 -6.60; Ta 0.77 -0.43 6.87; Rh -1.31 2.30 -6.60; Rh -2.65 -0.02 -6.60; Rh 1.37 2.30 -6.60; Rh -1.32 -2.35 -6.60; Rh -1.31 -5.46 -4.41; Rh 2.72 -0.02 -6.60; Rh 1.37 -2.36 -6.60; Ta 0.21 2.36 6.85; Ta -2.22 0.97 6.84; Ta -1.66 -1.83 6.86; Ta 3.16 0.97 6.85; Ta 1.28 -3.22 6.84; Rh 0.03 4.63 -6.60; Rh 4.06 2.30 -6.60; Rh 0.03 -4.68 -6.60; Ta 2.63 3.76 6.84; Ta -4.61 -0.43 6.87; Ta -1.14 -4.63 6.84; Rh 2.71 4.63 -6.60; Rh 5.41 -0.03 -6.60; Ta -0.31 5.15 6.86; Rh -1.28 0.73 -8.79; Rh 0.03 -1.60 -8.79; Rh 1.39 0.75 -8.81; Ta -0.72 0.26 9.20; Rh -2.67 -1.55 -8.77; Rh 0.01 3.09 -8.77; Rh 2.70 -1.55 -8.77; Ta 1.67 1.66 9.18; Ta 2.23 -1.12 9.20; Ta -0.19 -2.53 9.21; Rh -1.33 -3.90 -8.76; Rh 2.73 3.06 -8.78; Rh 4.09 0.73 -8.79; Rh 1.39 -3.92 -8.79; Ta -1.28 3.06 9.20; Ta -3.14 -1.13 9.20; Ta -3.70 1.66 9.18; Ta 1.16 4.45 9.21; Ta 4.66 0.26 9.20; Ta -2.62 -3.92 9.19; Rh 1.37 5.38 -8.79; Rh 0.05 -6.23 -8.81; Rh 0.08 1.57 -11.04; Rh 1.30 -0.78 -11.06; Rh -1.30 -0.85 -11.05; Rh 0.03 -3.22 -11.00; Rh -2.55 1.49 -11.09; Rh 2.82 1.49 -11.09; Ta 0.78 -0.46 11.57; Rh 2.68 -3.06 -10.96; Rh -2.69 -3.06 -10.96; Rh 1.37 3.76 -11.00; Ta 0.13 2.39 11.54; Rh -4.07 -0.78 -11.06; Rh 4.07 -0.85 -11.05; Ta -1.67 -1.77 11.56; Ta -2.23 0.95 11.57; Ta 3.14 0.95 11.57; Rh -1.26 -5.42 -11.04; Ta -2.72 3.69 11.57; Ta -4.59 -0.46 11.57; Ta -1.21 -4.59 11.54; Ta -0.33 5.21 11.56; Ta -4.07 -3.29 11.57"}, "run_times": ["relaxations with the learned potential PET-MAD, which propose the guest's sites, 2 runs (108 to 124 atoms): 157 to 176 s each on 16 vCPUs (AMD EPYC, Intel Xeon).", "r²SCAN relaxation, 13 runs (108 to 124 atoms): 100 to 802 s each on 8 vCPUs (AMD EPYC, Intel Xeon).", "r²SCAN single point, with a search for lower electronic states, in the DFT code (108 atoms): 33 s on one H200.", "r²SCAN single point, with a search for lower electronic states, in the DFT code (108 atoms): 37 s on one H100.", "PBEsol stresses of the perfect crystal, for its lattice, in the DFT code (1 atoms): 6 s on 16 vCPUs (AMD EPYC).", "PBEsol single point, with a search for lower electronic states, in the DFT code, 2 runs (108 atoms): 144 to 240 s each on 8 vCPUs (AMD EPYC).", "RPBE stresses of the perfect crystal, for its lattice, in the DFT code (1 atoms): 5 s on 16 vCPUs (AMD EPYC).", "RPBE single point, with a search for lower electronic states, in the DFT code, 2 runs (108 atoms): 247 to 378 s each on 8 vCPUs (AMD EPYC).", "r²SCAN single point, with a search for lower electronic states, in the DFT code, 8 runs (124 atoms): 787 to 2,835 s each on 16 vCPUs (AMD EPYC, Intel Xeon, Intel Xeon Platinum 8488C).", "PBEsol single point, with a search for lower electronic states, in the DFT code (124 atoms): 25 s on one H100.", "PBEsol single point, with a search for lower electronic states, in the DFT code (124 atoms): 470 s on 16 vCPUs (AMD EPYC).", "RPBE single point, with a search for lower electronic states, in the DFT code (124 atoms): 29 s on one H100.", "RPBE single point, with a search for lower electronic states, in the DFT code (124 atoms): 485 s on 16 vCPUs (Intel Xeon)."]}